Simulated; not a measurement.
{"formula": "Zn4O(AsO4)2", "space_group": "P2_1/c", "property": "point defect", "of": {"defect": "Zn on As's site", "site": ["As", "4e", 0.3431, 0.5048, 0.7348]}, "method": {"name": "HSE06 supercell at one k-point, with the atoms held where r²SCAN left them after a search in PBEsol, and corrected for its size", "program": "VASP 6.6.1, with our DFT code for the band gap and the permittivities, and pydefect 0.10.1 for the correction"}, "notes": ["VASP then ran HSE06 on six of the defect's structures and on the perfect cell, with the atoms held. Those are the states that were stable in r²SCAN or might become so, and the hybrid hasn't tested any other charge. The valence-band top is the perfect cell's highest level, moved by r²SCAN's step from its k-point to the true top, and the gap of 3.8 eV is HSE06's by our DFT code.", "Only the nearest neighbours are listed, so longer bonds may be left out.", "The remaining notes are on the crystal's structure and ground state.", "The gap of an oxide of Zn, Cd, In or tetravalent Sn in r²SCAN is often half the real one."], "caution": "Some of these results are doubtful; see the notes after them.", "structure": {"cell": {"a": 9.798, "b": 8.184, "c": 10.41, "beta": 120.9}, "sites": [["Zn", "4e", 0.0162, 0.1927, 0.0059], ["Zn", "4e", 0.295, 0.7428, 0.9578], ["Zn", "4e", 0.3457, 0.1816, 0.5226], ["Zn", "4e", 0.3986, 0.0207, 0.8453], ["As", "4e", 0.0013, 0.5166, 0.2146], ["As", "4e", 0.3431, 0.5048, 0.7348], ["O", "4e", 0.022, 0.0001, 0.1363], ["O", "4e", 0.055, 0.6572, 0.8867], ["O", "4e", 0.1053, 0.1709, 0.4043], ["O", "4e", 0.1931, 0.5725, 0.2838], ["O", "4e", 0.2604, 0.6631, 0.6154], ["O", "4e", 0.278, 0.1799, 0.1547], ["O", "4e", 0.3246, 0.5244, 0.8869], ["O", "4e", 0.4545, 0.0147, 0.6927], ["O", "4e", 0.4947, 0.1742, 0.0087]], "relaxed_in": "r²SCAN", "starting_structure": "a measured one from the Crystallography Open Database"}, "values": {"host_band_gap_eV": 3.8, "stable_charges": null, "transition_levels": [{"charges": "+2/0", "above_valence_band_eV": null, "below_conduction_band_eV": null}, {"charges": "0/-2", "above_valence_band_eV": null, "below_conduction_band_eV": null}, {"charges": "-2/-3", "above_valence_band_eV": 1.93, "below_conduction_band_eV": 1.88}]}, "ground_state": {"method": "r²SCAN", "program": "our DFT code", "energy_above_hull_meV_per_atom": 0, "magnetic_order": "none"}, "notes_on_the_results": {"notes": ["Charges from +3 to −3 were calculated, in a supercell of 120 atoms whose images lie 10.4 Å apart. There, at one mean-value k-point, away from Γ, VASP relaxed 27 defect structures with PBEsol, and then, with r²SCAN, the best at each charge that the defect held. A relaxation stops, often at its first step in the second functional, once it is predicted to gain under 4 meV more in the first or 8 meV in the second, and that gain is counted. One that runs out of steps may have up to 50 meV left. The size correction (after Kumagai and Oba) uses a static permittivity of 8.8 to 14.5 by axis. Of two sites it is on the one that is lowest at a charge of −3, by 1.05 eV in PBEsol. Its other charges were started only there, and on another site its levels may differ.", "The study in r²SCAN has these doubts. The closed shell at a charge of −1 came out unstable beside a stable open one, from whose structure it wasn't started. So a lower form or spin of it may have been missed, and its energy and levels aren't settled. That charge may be the lowest in mid-gap, so the energy there isn't settled. The hybrid ran only on its structures, so a level beside a charge of −1 isn't settled here either.", "At a charge of +1 it was run only without spin, between two states that have spin. So a lower state there may have been missed, and the level that skips it isn't settled.", "A carrier that is widely spread in r²SCAN isn't shown to be localised in the hybrid. In so small a cell its exchange with itself and the size correction then make its level too deep, so that isn't settled.", "As the Fermi level rises through the gap, the defect's charge seems to go from +2 to 0, then −2, then −3. (+2/0) isn't settled, and came out 0.29 eV above the valence-band top and 3.51 eV below the conduction-band bottom. It takes more than one electron at once (negative U), and there the charge +1 lies 0.52 eV higher. (0/−2) isn't settled, and came out 1.69 eV above the valence-band top and 2.11 eV below the conduction-band bottom. It takes more than one electron at once (negative U), and there the charge −1 lies 1.56 eV higher. (−2/−3) lies 1.93 eV above the valence-band top and 1.88 eV below the conduction-band bottom.", "Counting from the valence-band top, the study from r²SCAN's energies, in the same gap, has (+2/+1) at 0.37 eV; (+1/0) at 0.60 eV; (0/−2) at 1.46 eV; (−2/−3) at 2.15 eV. Not all of that study's levels are settled.", "At a charge of −3, it has 4 O at 1.89 to 1.99 Å, where As had 4 O at 1.68 to 1.72 Å. At a charge of −2, with one unpaired electron and 76% of the atoms' spin on one O, it has 4 O at 1.88 to 1.97 Å, where As had 4 O at 1.68 to 1.72 Å. At a charge of 0, with one unpaired electron and 93% of the atoms' spin on two O, it has 3 O at 1.78 to 1.96 Å, where As had 4 O at 1.68 to 1.72 Å (of which 1 O is now 2.64 Å away), and lies 0.5 Å off the site, and one O atom has moved 1.4 Å off its site, and two O have formed a bond of 1.36 Å. At a charge of +2, with one unpaired electron and 48% of the atoms' spin on three O, it has 3 O at 1.77 to 2.10 Å, where As had 4 O at 1.68 to 1.72 Å (of which 1 O is now 2.83 Å away), and lies 0.7 Å off the site, and one O atom has moved 1.5 Å off its site, and two O have formed a bond of 1.26 Å.", "At a charge of +2, HSE06 leaves a force of 1.4 eV/Å, net of any in the perfect cell, on an atom, so that state might gain up to some tenths of an eV by relaxing.", "That near the valence-band top, and at so high a charge, (+2/0) may not lie in the gap at all, given the error of the correction for the cell's size.", "HSE06 often makes so wide a gap too narrow, by a few tenths of an eV or, in the widest, by over 2 eV, so levels may lie further from one edge or both than is given, and one just inside the true gap may be missed.", "Another form of this crystal is 1 meV per atom lower, so this one may be unstable to a distortion that this supercell can't hold."], "on_the_method": {"known_error": "This sort of defect wasn't checked systematically, but donors' levels deeper than 0.1 eV were 0.3 eV from measured ones on average, and anion vacancies' 0.5 eV."}}, "run_times": {"this_property": ["Our DFT code, r²SCAN single point (60 atoms, 16 k-points): 12 s on 16 vCPUs (AMD EPYC).", "Our DFT code, HSE06 single point with band energies (60 atoms, 20 k-points, bands at 1 k-point): 49 min on 32 vCPUs (AMD EPYC).", "Our DFT code, r²SCAN single point with band energies (60 atoms, 36 k-points, bands at 4 k-points): 19 s on 16 vCPUs (AMD EPYC).", "Our DFT code, r²SCAN DFPT Γ-point phonons, permittivity and Born charges with their ground state (60 atoms, 24 k-points, further k-points of its own for the field's response): 12 min on 16 vCPUs (AMD EPYC).", "pydefect, finite-size charge corrections, 33 runs: 2 to 4 s each on 4 vCPUs (AMD EPYC), summing to 90 s.", "Its runs, timed or not, include those on the perfect crystal, and the semilocal search for the defect's structures."]}}